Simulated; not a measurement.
{"formula": "Sr4Al6MoO16", "space_group": "I-4m2", "property": "large polarons", "method": {"name": "r²SCAN, by Fröhlich's model and Feynman's solution of it, from the band masses, the Born charges and the vibrations at Γ", "program": "dft", "known_error": "In our tests on six simple semiconductors and halides, the electrons' coupling lay within 20% of the value that follows from measurements in five (listed by Devreese, arXiv:cond-mat/0004497) and was half of it in CuCl (whose measured phonon we took from memory), and holes, edges of d or f bands and compounds of Pb, Bi or Po weren't tested."}, "notes": ["Masses are in electron masses, at the polar phonons' energy from each band edge, and α is the Fröhlich coupling. The model leaves out short-range forces, which can trap a carrier whatever its α.", "The remaining notes are on the crystal's structure and ground state.", "In a wide-gap oxide of Ti, V, Nb, Ta, Mo or W, the gap in r²SCAN is typically 0 to 15% below the measured edge of absorption, by our tests."], "caution": "Some of these results are doubtful; see the notes after them.", "values": {"electron_frohlich_coupling": null, "electron_polaron_binding_meV": null, "electron_polaron_mass_m_e": null, "hole_frohlich_coupling": null, "hole_polaron_binding_meV": null, "hole_polaron_mass_m_e": null, "mean_longitudinal_polar_phonon_meV": null}, "structure": {"cell": {"a": 9.409, "c": 9.595}, "sites": [["Sr", "8g", 0.2416, 0.2416, 0], ["Al", "2a", 0, 0, 0], ["Al", "2b", 0, 0, 0.5], ["Al", "8i", 0.2481, 0, 0.254], ["Mo", "2c", 0, 0.5, 0.25], ["O", "8h", 0.3388, 0.8388, 0.25], ["O", "8i", 0.1536, 0, 0.0988], ["O", "8i", 0.1641, 0, 0.4155], ["O", "8i", 0.347, 0, 0.858]], "relaxed_in": "r²SCAN", "starting_structure": "a calculated one from the Materials Project"}, "ground_state": {"method": "r²SCAN", "program": "dft", "energy_above_hull_meV_per_atom": 9, "magnetic_order": "none"}, "notes_on_the_results": {"notes": ["A vibration at Γ is imaginary, at 43i cm⁻¹, so the crystal would distort. That vibration's kinetic energy is 53% O and 47% Sr.", "ε∞ is 2.65. What follows is for the undistorted crystal, and leaves out any vibration that stays imaginary with the long wave's own field. By the others, 1/ε∞ − 1/ε₀, as a mean over directions, is 0.279. The longitudinal polar modes that screen most lie between 8 and 121 meV. One mean stands for them only roughly. Of all this, only ε∞ counts as a value.", "Electrons, at Γ: the conductivity mass is 4.1, and α uses ⟨√m⟩² = 4.8. Summed over the polar modes, α is 12.81, and with a mean phonon of 38 meV the length √(ħ/2mω) is 4.6 Å. The polaron is bound by 775 meV, and its mass is 1700. The polaron's binding and mass are unsure, since so strongly coupled a carrier may well trap itself and hop, which a large polaron's model doesn't describe. None of these numbers for the electrons counts as a value, since the crystal would distort.", "Holes, at Γ: the conductivity mass is 1.8, and α uses ⟨√m⟩² = 1.8. Summed over the polar modes, α is 7.90, and with a mean phonon of 38 meV the length √(ħ/2mω) is 7.4 Å. The polaron is bound by 366 meV, and its mass is 53. The polaron's binding and mass are unsure, since so strongly coupled a carrier may well trap itself and hop, which a large polaron's model doesn't describe. None of these numbers for the holes counts as a value, since the crystal would distort."]}, "run_times": {"this_property": ["r²SCAN DFPT Γ-point phonons, permittivity and Born charges with their ground state (27 atoms, 3×3×3 k-mesh, further k-points of its own for the field's response): 11 min on 4 vCPUs (AMD EPYC 7R32).", "r²SCAN single point with band energies (27 atoms, 3×3×3 k-mesh, bands at 49 k-points): 23 s on 16 vCPUs (AMD EPYC).", "Together these used 50 vCPU-minutes."]}}